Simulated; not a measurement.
{"formula": "In2TeSe2", "space_group": "C2/m", "property": "phonon spectrum", "method": {"name": "harmonic phonons by finite displacements in r²SCAN+rVV10", "program": "Our DFT code for the forces and phonopy 4.13 for the interpolation, with our own scripts for the force constants and sums", "known_error": "In our tests of r²SCAN, 11 of 136 crystals with a measured structure had an imaginary mode, and in 7 crystals whose lowest mode was at 20i to 73i cm⁻¹, VASP's lay within 9 cm⁻¹ of it."}, "notes": ["The force constants are from frozen waves at 6 distinct wavevectors, on a superlattice that is at least 8 Å across.", "The LO–TO splitting is from Born charges and ε∞ found by perturbation theory in our DFT code with r²SCAN.", "The optical frequencies at Γ are without the shift of the longitudinal modes.", "The dispersion's lines are in the reciprocal axes of the conventional cell, and run from Γ up to the wave that doubles the primitive cell. A point with * is interpolated, which is least sure for the lowest branches, and can make a real mode imaginary. At ζ = 0 the longitudinal modes have their shift for that direction. On a superlattice under 10 Å across, a low mode with * can be off by half or more, as one was in our test of HfVGe. Here the interpolation may well make the lowest modes too soft.", "Wavevectors q are in the reciprocal axes of the conventional cell.", "The values leave out spin–orbit coupling.", "The remaining notes are on the crystal's structure and ground state.", "Without spin–orbit coupling, a narrow gap in r²SCAN+rVV10 of a compound of Sb, Te, Hg or Tl can be too wide as well as too narrow."], "caution": "Some of these results are doubtful; see the notes after them.", "values": {"has_imaginary_modes": null, "highest_frequency_cm-1": 243, "optical_frequencies_at_gamma_cm-1": [25, 30, 44, 46, 46, 49, 50, 69, 76, 82, 98, 109, 119, 131, 132, 144, 149, 152, 153, 176, 183, 189, 190, 191, 199, 226, 226], "highest_longitudinal_frequency_at_gamma_cm-1": 243, "frequencies_at_zone_boundary_cm-1": {"q = (1, 0, 0)": [13, 18, 20, 24, 27, 37, 45, 47, 49, 51, 68, 79, 82, 98, 110, 118, 132, 134, 145, 151, 151, 152, 184, 185, 189, 190, 198, 198, 226, 226], "q = (0, 0, 1/2)": [15, 26, 27, 35, 41, 43, 49, 54, 59, 63, 64, 80, 84, 90, 113, 114, 142, 143, 151, 151, 152, 154, 163, 170, 188, 189, 193, 194, 238, 238], "q = (1, 0, 1/2)": [15, 29, 31, 38, 39, 44, 51, 51, 59, 64, 66, 77, 83, 91, 109, 115, 139, 147, 148, 150, 152, 156, 161, 171, 188, 189, 193, 195, 236, 237], "q = (1/2, 1/2, 1/2)": [44, 46, 48, 50, 54, 56, 60, 61, 80, 82, 85, 86, 95, 96, 120, 120, 128, 129, 137, 144, 167, 168, 177, 178, 197, 198, 200, 201, 223, 223], "q = (1/2, 1/2, 0)": [44, 45, 48, 49, 67, 68, 69, 71, 80, 80, 85, 88, 96, 96, 121, 121, 136, 137, 143, 151, 157, 159, 165, 165, 194, 197, 198, 199, 227, 227]}, "dispersion_cm-1": {"(ζ, 0, 0)": {"ζ = 0": [0, 0, 0, 25, 30, 44, 46, 46, 49, 50, 69, 76, 82, 100, 110, 119, 132, 133, 144, 149, 152, 153, 183, 187, 189, 189, 197, 199, 226, 226], "ζ = 1/2*": [8, 11, 15, 25, 28, 42, 45, 46, 49, 50, 68, 78, 82, 99, 110, 118, 132, 134, 145, 150, 151, 153, 183, 186, 189, 190, 197, 199, 226, 226], "ζ = 1": [13, 18, 20, 24, 27, 37, 45, 47, 49, 51, 68, 79, 82, 98, 110, 118, 132, 134, 145, 151, 151, 152, 184, 185, 189, 190, 198, 198, 226, 226]}, "(0, ζ, 0)": {"ζ = 0": [0, 0, 0, 25, 30, 44, 46, 49, 49, 50, 73, 76, 82, 98, 109, 119, 131, 132, 144, 152, 153, 169, 176, 183, 189, 191, 199, 207, 226, 226], "ζ = 1/2*": [43, 45, 48, 49, 67, 68, 69, 71, 80, 80, 85, 88, 96, 97, 121, 121, 136, 137, 143, 151, 157, 159, 165, 165, 194, 197, 197, 199, 227, 227], "ζ = 1": [13, 18, 20, 24, 27, 37, 45, 47, 49, 51, 68, 79, 82, 98, 110, 118, 132, 134, 145, 151, 151, 152, 184, 185, 189, 190, 198, 198, 226, 226]}, "(0, 0, ζ)": {"ζ = 0": [0, 0, 0, 25, 30, 44, 46, 47, 49, 50, 69, 76, 82, 98, 112, 119, 132, 134, 149, 152, 153, 157, 177, 183, 189, 189, 193, 199, 226, 243], "ζ = 1/4*": [16, 16, 29, 31, 37, 41, 47, 49, 54, 55, 66, 76, 82, 95, 112, 118, 133, 138, 150, 152, 152, 157, 169, 180, 189, 189, 190, 197, 231, 241], "ζ = 1/2": [15, 26, 27, 35, 41, 43, 49, 54, 59, 63, 64, 80, 84, 90, 113, 114, 142, 143, 151, 151, 152, 154, 163, 170, 188, 189, 193, 194, 238, 238]}}, "density_of_states": {"bin_width_cm-1": 20, "percent_of_modes": [2, 8, 13, 11, 11, 7, 8, 11, 9, 11, 3, 7, 0], "percent_imaginary": 0.6}, "mean_frequency_cm-1": null, "zero_point_energy_meV_per_atom": null, "vibrational_entropy_J_per_K_mol_atoms": null, "isochoric_heat_capacity_J_per_K_mol_atoms": null}, "structure": {"cell": {"a": 20.822, "b": 4.094, "c": 6.855, "beta": 93.17}, "sites": [["In", "4i", 0.1149, 0, 0.4701], ["In", "4i", 0.3468, 0, 0.9632], ["Te", "4i", 0.2291, 0, 0.2601], ["Se", "4i", 0.0944, 0, 0.8339], ["Se", "4i", 0.4425, 0, 0.7037]], "relaxed_in": "r²SCAN+rVV10", "starting_structure": "a calculated one from the Alexandria database"}, "ground_state": {"method": "r²SCAN+rVV10", "program": "our DFT code", "energy_above_hull_meV_per_atom": 43, "magnetic_order": "none"}, "notes_on_the_results": {"notes": ["It isn't settled whether any mode is imaginary. Although no mode is imaginary at the wavevectors that were calculated, the interpolation makes 0.6% of the modes between them imaginary, down to 14i cm⁻¹. Calculated directly at q = (1/2, 1/6, 1/3), where it gave 14i, the lowest mode is 23 cm⁻¹.", "The zone's boundary is listed only where a wave doubles the cell. The softest mode there has 45% of its kinetic energy on In, 28% on Se and 27% on Te, and moves the atoms mostly along c.", "The sums over the modes don't count as values, since they need every mode to be real, which is in doubt. With every imaginary mode, which is 0.6% of all, taken as a real one of the same size, the sums over the zone give a mean frequency of 118 cm⁻¹, a zero-point energy of 21.9 meV per atom, and at 298 K an entropy of 44.1 and a heat capacity of 24.1 J/(K·mol of atoms). The lowest gap in the spectrum runs from 208 to 223 cm⁻¹.", "The remaining notes are on the crystal's structure and ground state.", "Another structure of this formula, one built by analogy with a form of Ga₂TeSe₂, in space group I4_1md, lies 34 meV per atom below the crystal."]}, "run_times": {"this_property": ["Our DFT code, r²SCAN+rVV10 single point, 99 runs: from 12 s (10 atoms, 200 k-points) to 4.0 min (60 atoms, 40 k-points) on 16 vCPUs, summing to 1.7 h.", "Our DFT code, r²SCAN DFPT permittivity and Born charges with their ground state (10 atoms, 144 k-points, further k-points of its own for the field's response): 98 s on 16 vCPUs (AMD EPYC).", "phonopy, phonon spectrum and thermal properties from given force constants (10 atoms): 3 s on 4 vCPUs (AMD EPYC).", "phonopy, phonon density of states from given force constants (10 atoms): 2 s on 4 vCPUs (AMD EPYC).", "phonopy, phonon dispersion from given force constants (10 atoms): 2 s on 4 vCPUs (AMD EPYC).", "Together these used 28 vCPU-hours."]}}